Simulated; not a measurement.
{"formula": "CuAu4Sn", "space_group": "Pmmm", "property": "plasma frequency and Fermi velocity", "method": {"name": "r²SCAN", "program": "The DFT code and BoltzTraP2 26.3.1", "known_error": "In our tests on 28 metals, its plasma frequencies missed the measured ones by 13% in the median and were mostly too high, most of all in the magnets Fe and FeSn, at 1.7 and 2.6 times the measured."}, "notes": ["BoltzTraP2 interpolated the bands from 840 irreducible k-points. The sums over the Fermi surface are at 300 K, without spin–orbit coupling. The plasma frequency is Drude's, unscreened. All electrons are taken to have one mean free path λ, which isn't calculated. Correlations that make electrons heavier are left out."], "structure": {"cell": {"a": 3.071, "b": 3.342, "c": 10.455}, "sites": [["Cu", "1a", 0, 0, 0], ["Au", "2q", 0, 0, 0.3068], ["Au", "2t", 0.5, 0.5, 0.1363], ["Sn", "1h", 0.5, 0.5, 0.5]], "relaxed_in": "r²SCAN", "starting_structure": "a calculated one from the Alexandria database"}, "values": {"plasma_frequency_eV": 7.0, "rms_fermi_velocity_1e5_m_per_s": 11.0, "resistivity_times_mean_free_path_1e-16_ohm_m2": 11.5, "lowest_plasma_frequency_eV": 6.6, "highest_plasma_frequency_eV": 7.27, "resistivity_times_mean_free_path_along_best_axis_1e-16_ohm_m2": 10.4, "resistivity_times_mean_free_path_along_worst_axis_1e-16_ohm_m2": 12.9}, "ground_state": {"method": "r²SCAN", "program": "dft", "energy_above_hull_meV_per_atom": 89, "magnetic_order": "none"}, "notes_on_the_results": {"notes": ["The plasma frequency is 7.27 eV along a, 7.10 along c and 6.60 along b, with a root mean square of 7.00. On their own k-mesh, these sums have 0.28 states per eV and atom at the Fermi level.", "The resistivity times λ is 10.4 × 10⁻¹⁶ Ω m² along a, 11.4 along c and 12.9 along b, with a harmonic mean of 11.5."]}, "run_times": {"this_property": ["r²SCAN single point with band energies (6 atoms, 420 k-points, bands at 132 k-points): 18 s on 4 vCPUs (AMD EPYC).", "r²SCAN single point with band energies, 4 runs (6 atoms, 420 k-points): from 8 s (bands at 336 k-points) to 15 s (bands at 320 k-points) on 16 vCPUs (AMD EPYC), summing to 49 s.", "BoltzTraP2, band interpolation and Boltzmann transport, 3 runs (6 atoms): from 10 s (4 bands, 132 irreducible k-points) to 14 s (5 bands, 840 irreducible k-points) on 4 vCPUs (AMD EPYC), summing to 36 s.", "Together these used 17 vCPU-minutes."]}}